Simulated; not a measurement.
{"formula": "TiF3", "space_group": "Pm-3m", "property": "relaxed structure and ground state", "method": {"name": "B3LYP", "program": "dft", "in_general": "The crystal is relaxed with density functional theory in a plane-wave PAW code, using B3LYP, a hybrid functional that was fitted to molecules, with a fifth of exact exchange, with spin. DFT starts from a learned potential's guess (PET-MAD or PET-OMat) where that lies near the starting structure, and from the starting structure too where the guess goes far. A few collinear magnetic orders are tried wherever a moment survives, and the relaxation keeps the starting symmetry unless such an order lowers it. All this is at 0 K, for perfectly ordered crystals, without zero-point energy, spin–orbit coupling, a Hubbard U or long-range dispersion forces. Here r²SCAN relaxes each crystal first and searches its magnetic orders. B3LYP then relaxes it again on a coarser k-mesh, and its energy is corrected to the usual mesh by the change that r²SCAN shows between the two. In HSE06, where we tested it, that leaves an error of about 2 meV per atom in an insulator, and up to 20 in a metal. Where both functionals give a crystal no moments and a gap of over 0.15 eV, and r²SCAN shows that the coarser mesh displaces its structure, that is corrected in the same way."}, "structure": {"cell": {"a": 3.964}, "sites": [["Ti", "1a", 0, 0, 0], ["F", "3d", 0.5, 0, 0]], "relaxed_in": "B3LYP", "starting_structure": "a measured one from the Crystallography Open Database", "before_relaxation": {"space_group": "R-3c", "cell": {"a": 5.434, "c": 13.642}, "sites": [["Ti", "6b", 0, 0, 0], ["F", "18e", 0.4397, 0, 0.25]]}}, "values": {"volume_Å3_per_atom": 15.58, "density_g_per_cm3": 2.79, "band_gap_eV": 2.59, "magnetic_order": "ferromagnetic", "net_spin_moment_μB_per_formula_unit": 1.0, "largest_atomic_spin_moment_μB": 0.72}, "measured": ["The calculation began from the structure of COD 1540115 (Hoppe and Becker, Zeitschrift für anorganische und allgemeine Chemie 568, 126, 1989)."], "notes_on_the_results": {"notes": ["Relaxed TiF₃: space group Pm-3m, 4 atoms in the primitive cell, 15.58 Å³ per atom, 2.79 g/cm³", "The crystal began in space group R-3c with 8 atoms in the primitive cell, and ended within 0.03 Å of this higher symmetry.", "Neighbours: Ti has 6 F at 1.98 Å [TiF₆ octahedron]. F has 2 Ti at 1.98 Å (180° apart). The shortest Ti–Ti distance is 3.96 Å.", "DFT ends in this structure both from the starting structure and from a learned potential's guess. Those two relaxations were in r²SCAN, from whose result B3LYP went on.", "Formation energy: −3.808 eV per atom, from hcp Ti (space group P6_3/mmc) and F₂ molecules.", "Magnetism: undecided, since B3LYP can't rank its best parallel and opposed orders. The results here are for the one that is ferromagnetic, with a net moment of 1.00 μB per formula unit (μ₀M = 0.187 T). The pairs that F bridges at over 140° are Ti–F–Ti at 3.96 Å (180°). The moments within atomic spheres, whose radii are about 0.4 of each atom's shortest bond and so grow with it, are Ti 0.72 μB. r²SCAN searched the magnetic orders from 18 collinear starts, and its best with opposed spins was then relaxed in B3LYP too. In B3LYP that lies 0.6 meV per Ti above parallel spins, which is too little to rank them. In r²SCAN itself, the best order with opposed spins lies 6.9 meV per Ti above parallel spins.", "This order strains the crystal by up to 0.5% and shifts atoms by up to 0.05 Å, which is averaged out in the structure above. Before that averaging, Ti has 6 F (2 at 1.93, 2 at 1.99 and 2 at 2.03 Å).", "r²SCAN had relaxed the crystal to 14.26 Å³ per atom.", "Band gap (B3LYP): 2.59 eV. Whether it is direct is left open, since the calculated cell, of 8 atoms, is nearly 2 copies of a smaller one, whose bands it folds together. On this structure r²SCAN's gap is 0.14 eV."]}, "run_times": {"this_calculation": ["r²SCAN single point, 17 runs: from 3 s (8 atoms, 196 k-points, light settings) to 28 s (8 atoms, 300 k-points, spin-polarised) on 4 vCPUs (AMD EPYC), summing to 2.6 min.", "r²SCAN single point, 15 runs (spin-polarised): from 6 s (16 atoms, 108 k-points, light settings) to 52 s (32 atoms, 108 k-points) on 16 vCPUs, summing to 3.5 min.", "r²SCAN relaxation, 8 runs (spin-polarised): from 8 s (8 atoms, 9×9×9 k-mesh, 5 steps) to 2.4 min (32 atoms, 54 k-points, 13 steps) on 16 vCPUs, summing to 5.2 min.", "r²SCAN single point (8 atoms, 108 k-points, spin-polarised): 14 s on 4 vCPUs (AMD EPYC).", "r²SCAN relaxation (8 atoms, 5×5×5 k-mesh, spin-polarised, 9 steps): 40 s on 4 vCPUs (AMD EPYC).", "B3LYP single point, 3 runs (spin-polarised): from 9 s (8 atoms, 60 k-points) to 31 s (16 atoms, 32 k-points) on 16 vCPUs (AMD EPYC), summing to 69 s.", "PBEsol+U single point, 4 runs (spin-polarised): from 3 s (8 atoms, 3×3×3 k-mesh) to 5 s (16 atoms, 12 k-points) on 4 vCPUs (AMD EPYC), summing to 16 s.", "PBEsol+U search for the lowest filling of the orbitals, 2 runs (spin-polarised, light settings): 10 s (8 atoms, 3×3×3 k-mesh) and 35 s (16 atoms, 12 k-points) on 4 vCPUs (AMD EPYC).", "B3LYP single point, 2 runs (spin-polarised): 62 s (8 atoms, 4×4×4 k-mesh) and 4.7 min (16 atoms, 32 k-points) on 16 vCPUs (AMD EPYC).", "B3LYP relaxation, 2 runs (spin-polarised): 2.0 min (8 atoms, 4×4×4 k-mesh, 11 steps) and 4.3 min (16 atoms, 32 k-points, 9 steps) on 16 vCPUs (AMD EPYC).", "r²SCAN single point with band energies, 2 runs (8 atoms, 300 k-points, spin-polarised): 8 s (bands at 18 k-points) and 13 s (bands at 282 k-points) on 16 vCPUs (AMD EPYC).", "B3LYP single point with band energies (8 atoms, 60 k-points, bands at 2 k-points, spin-polarised): 22 s on 16 vCPUs (AMD EPYC).", "Together these used 6.3 vCPU-hours."]}}